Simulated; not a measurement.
{"material": "amorphous Si₆₁Sr₁₆Al₁₃Ca₁₀ oxide", "family": "silicate glasses and oxynitrides", "design": {"base": "Si", "second": "Al", "second_percent": 13, "third": "Sr", "third_percent": 16, "fourth": "Ca", "fourth_percent": 10, "nitrogen": 0}, "nominal_atomic_percent": {"Al": 4.86, "Ca": 3.74, "O": 62.62, "Si": 22.8, "Sr": 5.98}, "method": "One cell of this glass, which learned potentials quenched from the melt and DFT then relaxed. One cell's values scatter about the glass's. Springs kept the hot anions from pairing. So fast a quench leaves more disorder than a real glass has, and the composition may really crystallise or unmix. VASP then calculated the cells in r²SCAN+rVV10 at one k-point, without spin. A cell counts as relaxed if no force is over 0.15 eV/Å. A learned potential proposes how the ions follow a strain or a field, and directions in which it slides are pinned. That can leave one cell's modulus a fifth too high. The moduli are Voigt's averages, an upper bound. Neighbours are counted within 1.32 times the cation's usual distance to its three nearest anions, and their means are over the cations. The mean bond length averages each kind of bond's median. The formation energy is from the elements' crystals and molecules, whose runs had their own cutoff and k-meshes, with no correction. The electrons' responses are plain r²SCAN's. The spectrum is of independent electrons on a finer mesh, with the empty bands raised by HSE06's shift. Tauc's line is fitted where α is 30,000 to 200,000 per cm, and no gap is given where it ends well below the cells' lowest transitions. The index is at 633 nm, from ε∞ in a finite field, with that spectrum's dispersion.", "check_against_measurements": {"summary": "Against measurements on dense films and bulk glasses of oxides and oxynitrides, this method's mean error, and its root-mean-square error in a change, were: density 1% low and 5% (45 cases); Young's modulus 18% low and 21% (29 cases); index 1% high and 3% (34 cases); dielectric constant κ 3% low and 37% (76 cases); Tauc gap 13% low and 23% (31 cases, and 1 with no value). Over amorphous materials of all sorts, they were 1% high and 2% for 50 bond lengths, and 1% high and 13% for 53 coordination numbers. No formation energy or thermal conductivity was compared.", "properties": {"density": {"bar": "met", "least_change_taken_as_resolved": "12%"}, "Young's modulus": {"bar": "missed, with an error in a change of 21% (23% among films), against a bar of 11% and 64% for predicting no change", "least_change_taken_as_resolved": "26%"}, "refractive index": {"bar": "missed, with an error in a change of 4.1% among films, against a bar of 3.5% and 19% for predicting no change", "least_change_taken_as_resolved": "7%"}, "dielectric constant κ": {"bar": "missed, with an error in a change of 37% (45% among films), against a bar of 15% and 90% for predicting no change", "least_change_taken_as_resolved": "57%"}, "Tauc gap": {"bar": "missed, with an error in a change of 23%, against a bar of 9% and 39% for predicting no change", "least_change_taken_as_resolved": "26%"}, "mean bond length": {"bar": "missed, with an error in a change of 2.7% among films, against a bar of 2% and 22% for predicting no change", "least_change_taken_as_resolved": "4%"}, "mean coordination number": {"bar": "missed, with an error in a change of 13% (15% among films), against a bar of 10% and 69% for predicting no change", "least_change_taken_as_resolved": "17%"}}}, "atoms_in_the_cell": {"Al": 4, "Ca": 4, "O": 62, "Si": 23, "Sr": 6}, "density_g_per_cm3": 2.852, "youngs_modulus_gpa": 71.757, "mean_coordination": 4.703, "mean_bond_length_angstrom": 1.977, "formation_energy_ev_per_atom": -3.128, "static_dielectric_constant": 6.706, "refractive_index": 1.57, "tauc_gap_ev": 6.471, "bulk_modulus_gpa": 43.367, "shear_modulus_gpa": 29.307, "electronic_dielectric_constant": 2.431, "hse06_gap_between_levels_at_gamma_ev": 5.321, "failures": [], "structure_from_the_learned_potential": {"cubic_cell_side_angstrom": 11.315, "positions_angstrom": {"Al": [[7.298, 5.81, 8.711], [7.243, 10.664, 10.243], [8.813, 10.975, 5.063], [1.126, 10.355, 2.659]], "Ca": [[11.172, 7.701, 1.092], [0.07, 10.651, 10.376], [5.766, 10.399, 6.609], [3.614, 2.281, 5.913]], "O": [[2.197, 6.487, 4.715], [3.59, 6.085, 0.234], [11.193, 2.075, 2.579], [4.474, 8.69, 7.533], [9.868, 0.94, 4.606], [11.111, 7.475, 5.401], [6.072, 6.94, 0.64], [3.738, 6.129, 7.953], [2.296, 7.789, 9.528], [6.387, 6.693, 7.51], [3.714, 5.359, 2.716], [5.77, 10.996, 9.337], [3.808, 4.297, 5.067], [9.189, 1.44, 1.11], [10.899, 5.763, 11.218], [8.412, 2.788, 8.833], [9.458, 9.348, 4.675], [2.879, 10.305, 2.515], [8.374, 4.976, 2.589], [7.181, 2.688, 11.202], [10.967, 10.52, 8.069], [5.071, 0.148, 2.916], [7.227, 0.012, 4.407], [0.356, 8.85, 3.147], [6.939, 0.197, 0.441], [10.127, 8.697, 10.592], [1.547, 7.225, 7.166], [10.551, 6.744, 8.792], [9.747, 7.091, 3.339], [5.943, 2.217, 8.758], [3.982, 8.675, 0.0], [5.595, 2.146, 4.61], [5.261, 7.167, 9.651], [6.922, 1.923, 2.414], [4.854, 6.633, 4.654], [2.447, 10.365, 9.795], [6.509, 8.628, 5.429], [0.626, 2.647, 4.941], [6.586, 4.592, 9.635], [3.872, 10.544, 5.139], [8.504, 7.353, 1.207], [1.378, 6.253, 1.936], [1.447, 5.395, 9.191], [4.158, 0.699, 7.546], [1.019, 0.166, 4.031], [10.255, 3.116, 6.89], [4.946, 8.879, 3.27], [1.686, 2.859, 7.326], [8.735, 10.995, 9.426], [7.054, 7.065, 3.471], [11.203, 10.987, 1.532], [0.504, 5.005, 6.118], [7.118, 9.075, 10.889], [8.987, 8.702, 8.139], [8.156, 6.929, 9.937], [0.198, 1.63, 11.188], [3.915, 1.466, 10.196], [8.601, 5.145, 7.697], [8.468, 10.819, 6.781], [2.124, 3.988, 0.895], [1.388, 9.088, 0.424], [10.583, 4.117, 9.218]], "Si": [[4.102, 10.273, 3.586], [9.549, 7.853, 9.414], [7.602, 1.554, 0.961], [2.493, 8.989, 10.611], [5.804, 7.889, 4.223], [11.308, 1.393, 4.106], [4.945, 7.269, 8.04], [10.798, 1.208, 1.229], [9.375, 10.39, 8.055], [4.668, 7.191, 11.148], [10.543, 8.317, 4.115], [0.496, 3.371, 6.408], [2.633, 5.41, 1.424], [8.356, 6.552, 2.634], [9.437, 3.79, 8.103], [1.026, 6.489, 5.814], [6.241, 1.035, 3.669], [7.009, 3.053, 9.623], [3.557, 5.673, 4.342], [11.185, 5.535, 9.694], [2.282, 6.589, 8.471], [7.428, 7.615, 0.027], [4.852, 1.012, 8.977]], "Sr": [[1.943, 2.875, 10.015], [11.087, 4.425, 1.88], [4.415, 11.093, 0.502], [8.391, 7.363, 6.125], [6.042, 4.204, 3.326], [2.384, 10.077, 7.321]]}}, "structure_relaxed_by_dft": {"cubic_cell_side_angstrom": 11.229, "positions_angstrom": {"Al": [[7.208, 5.803, 8.63], [7.354, 10.651, 10.16], [8.768, 10.876, 4.968], [1.146, 10.182, 2.381]], "Ca": [[11.075, 7.624, 1.039], [0.05, 10.64, 10.209], [5.715, 10.332, 6.593], [3.615, 2.289, 5.927]], "O": [[2.184, 6.492, 4.742], [3.624, 5.922, 0.236], [0.003, 2.07, 2.526], [4.358, 8.64, 7.493], [9.85, 0.897, 4.498], [11.023, 7.422, 5.383], [6.045, 6.924, 0.675], [3.644, 6.086, 8.039], [2.054, 7.572, 9.741], [6.274, 6.647, 7.427], [3.672, 5.309, 2.742], [5.927, 11.058, 9.213], [3.782, 4.313, 5.124], [9.189, 1.803, 1.06], [10.7, 5.657, 11.166], [8.154, 2.709, 8.667], [9.37, 9.238, 4.587], [2.928, 10.212, 2.416], [8.275, 4.942, 2.471], [6.968, 2.64, 11.08], [10.976, 10.421, 7.861], [5.037, 0.232, 2.892], [7.189, 0.021, 4.343], [0.368, 8.741, 3.062], [7.15, 0.183, 0.502], [10.133, 8.622, 10.447], [1.472, 7.141, 7.227], [10.428, 6.588, 8.702], [9.723, 6.956, 3.3], [5.613, 2.404, 8.676], [3.887, 8.553, 0.057], [5.585, 2.178, 4.629], [5.242, 7.169, 9.602], [6.902, 1.984, 2.413], [4.83, 6.634, 4.618], [2.335, 10.161, 9.638], [6.488, 8.598, 5.427], [0.703, 2.517, 4.937], [6.512, 4.644, 9.628], [3.859, 10.472, 5.092], [8.467, 7.388, 1.191], [1.379, 6.226, 1.867], [1.349, 5.219, 9.16], [4.083, 0.636, 7.517], [1.064, 0.055, 3.849], [10.134, 3.045, 6.809], [5.001, 8.875, 3.205], [1.654, 2.804, 7.34], [8.855, 10.909, 9.335], [7.051, 7.03, 3.482], [10.948, 10.921, 1.477], [0.488, 4.922, 6.051], [7.043, 9.068, 10.768], [8.968, 8.63, 8.017], [8.086, 6.92, 9.839], [0.26, 1.592, 11.039], [3.885, 1.267, 10.214], [8.459, 5.074, 7.589], [8.434, 10.766, 6.692], [2.1, 3.889, 0.956], [1.371, 9.199, 0.591], [10.337, 3.983, 9.184]], "Si": [[4.091, 10.235, 3.535], [9.506, 7.77, 9.298], [7.598, 1.65, 0.962], [2.397, 8.909, 10.616], [5.796, 7.877, 4.2], [0.086, 1.304, 4.012], [4.852, 7.228, 8.003], [10.734, 1.261, 1.176], [9.384, 10.303, 7.908], [4.632, 7.099, 11.092], [10.491, 8.229, 4.056], [0.485, 3.285, 6.373], [2.621, 5.321, 1.43], [8.305, 6.517, 2.579], [9.255, 3.691, 8.003], [1.006, 6.428, 5.838], [6.217, 1.084, 3.657], [6.807, 3.083, 9.525], [3.531, 5.665, 4.357], [10.997, 5.373, 9.651], [2.166, 6.492, 8.552], [7.371, 7.612, 0.013], [4.793, 1.001, 8.923]], "Sr": [[2.029, 2.815, 9.983], [10.931, 4.413, 1.969], [4.613, 10.872, 0.534], [8.337, 7.259, 6.036], [5.997, 4.221, 3.34], [2.281, 10.043, 7.164]]}}, "run_times": ["melt and quench on the learned potential PET-MAD-S 1.6 (with VASP's single points, to correct its pressure), 6 runs (99 to 104 atoms): 5,470 to 5,700 s each on 4 vCPUs (AMD EPYC).", "r²SCAN+rVV10 relaxation in VASP, 6 runs (99 to 104 atoms): 271 to 753 s each on 16 vCPUs (AMD EPYC, Intel Xeon).", "r²SCAN response to a field in VASP, 4 runs (99 to 104 atoms): 961 to 2,027 s each on 16 vCPUs (AMD EPYC, Intel Xeon).", "r²SCAN+rVV10 force constants in VASP, 4 runs (99 to 104 atoms): 400 to 752 s each on 16 vCPUs (AMD EPYC, Intel Xeon).", "r²SCAN+rVV10 elastic constants in VASP, 6 runs (99 to 104 atoms): 720 to 1,165 s each on 16 vCPUs (AMD EPYC, Intel Xeon).", "HSE06 levels in VASP, 4 runs (99 to 104 atoms): 158 to 287 s each on 16 vCPUs (AMD EPYC, Intel Xeon).", "r²SCAN optical spectrum in VASP, 4 runs (99 to 104 atoms): 430 to 500 s each on 16 vCPUs (Intel Xeon).", "r²SCAN response to a field in VASP (again, by damped steps, as the Born charges had missed their sum rule) (102 atoms): 1,321 s on 16 vCPUs (Intel Xeon)."]}